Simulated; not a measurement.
{"formula": "TlNiF3", "space_group": "P6_3/mmc", "property": "band gap", "method": {"name": "HSE06, without phonons or spin–orbit coupling, but for the values that name the coupling", "program": "dft", "known_error": "In our tests on 44 magnetic insulators of 3d metals, HSE06 missed the measured gap, mostly an edge of absorption, by 0.7 eV on average, and was usually too wide."}, "notes": ["Excitations within a partly filled d shell can absorb light far below this gap.", "That is with the moments along c, and is only an estimate, since a magnet's band edges may be other states in the two methods.", "Coordinates of k are in the reciprocal axes of the conventional cell.", "The remaining notes are on the crystal's structure and ground state.", "r²SCAN+U can choose the wrong magnetic order, or give one to a crystal that really has none."], "values": {"band_gap_eV": 5.09, "gap_type": "direct", "valence_top_at": "M", "conduction_bottom_at": "M", "least_direct_gap_eV": 5.09, "band_gap_with_spin_orbit_eV": 5.02, "sizes_of_the_largest_moments_within_atomic_spheres_μB": {"Ni": 1.76}}, "structure": {"cell": {"a": 5.857, "c": 14.327}, "sites": [["Tl", "2b", 0, 0, 0.25], ["Tl", "4f", "1/3", "2/3", 0.0949], ["Ni", "2a", 0, 0, 0], ["Ni", "4f", "1/3", "2/3", 0.6545], ["F", "6h", 0.5183, 0.0366, 0.25], ["F", "12k", 0.1658, 0.3316, 0.5794]], "relaxed_in": "r²SCAN+U (U = 2.4 eV on Ni)", "starting_structure": "a calculated one from the Materials Cloud three-dimensional crystals database, as copied in the data set Massive Atomic Diversity"}, "ground_state": {"method": "r²SCAN+U", "program": "dft", "energy_above_hull_meV_per_atom": 0, "band_gap_eV": 4.18, "band_gap_with_spin_orbit_eV": 4.12, "magnetic_order": "ferrimagnetic"}, "notes_on_the_results": {"notes": ["Both edges belong to the majority spin.", "The valence bands are as high at a point near k = (0.42, 0.17, 0), to within 0.01 eV.", "The gap with spin–orbit coupling is HSE06's, less the 0.07 eV that the coupling takes from the gap in r²SCAN+U on this structure."]}, "run_times": {"this_property": ["HSE06 single point with band energies (30 atoms, 32 k-points, bands at 3 k-points, spin-polarised): 59 s on 32 vCPUs (AMD EPYC)."]}}